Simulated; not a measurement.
{"title": "Diffusion of K through RuTi, by Ti vacancies", "series": ["Guests in RuTi, on the Ti site", "K in intermetallic compounds, on a host atom's site"], "method": "Plane-wave PAW DFT in our DFT code, in a neutral periodic cell of the ideal crystal, of fixed size, at 0 K, with no zero-point energy or spin–orbit coupling. The learned potential PET-OMat-S 1.0 proposed starting structures, and gives none of the values. r²SCAN relaxed them with quicker settings: a 2×2×2 k-mesh, a smearing of 0.2 eV, coarser grids, larger cores for a host's late metals, and plane waves that fade out around 390 eV. r²SCAN's energies are single points at those structures, on a 5×5×5 mesh (interpolated from a coarser one) with that cutoff at 450 eV and a search for lower electronic and magnetic states, and are extrapolated from a smearing of 0.1 eV to none. PBEsol, RPBE and optB86b-vdW gave single points on the coarse mesh, with spin only where r²SCAN has moments and with those structures stretched to each one's own lattice, and take r²SCAN's correction for the mesh.", "search": "The potential found 7 forms and tried 42 paths between them. r²SCAN then made 8 relaxations, screened the saddles that could matter by single points, and made 2 climbing-image elastic bands, from bent starts. No saddle's vibrations were calculated. The search allows one vacancy, within 5.6 Å of the guest, and at most one host atom on a wrong site, so it leaves out clusters of vacancies. This is diffusion through the perfect lattice, while in a real film grain boundaries are often much faster.", "definitions": "The migration barrier is the highest saddle of the lowest path found on which the guest can travel without end, over the defect's lowest form. The pair has to travel as a whole, so the vacancy must also get round the guest, or leave it and come back. A binding energy is positive where the two attract. The activation energies are the highest saddle over the lone guest on its site, with and without the cost of making the vacancy, and hold at low temperature while few guests are paired. But where a vacancy costs less than the binding energy, most guests on these sites are paired in equilibrium, so the one with equilibrium vacancies counts from the pair, and equals the migration barrier. Clusters aren't allowed for. A guest that prefers another sort of site has to pay that difference too. A removed host atom goes to a reservoir at either of two limits. Each is where the host meets that pure element (hexagonal close-packed Ru; hexagonal close-packed Ti) or, if that comes first, where the other element's vacancies cost nothing. Each method has its own limits, which are named as in r²SCAN. These are outer bounds, which ignore antisites, the host's other compounds and any that the guest would form. A relaxation volume is by how much the defect would swell a free crystal, and directions are on the conventional cell's three axes.", "known_errors": "Against measurements, the main method's activation energies with equilibrium vacancies, taken at a pure element's chemical potential or midway between the two and not at these records' narrower limits, were 51% off on average (2.25 eV, and at worst 101% too high, for Mo in MoSi₂) for 10 cases in TiC, ZrC, NbC, NiAl, MoSi₂, TiSi₂, CoSi₂ and TiN, and 9 were too high. That misses our mark for the values. The other functionals erred alike. The cell's size and the search's limits explain a part. The rest, which wasn't tested, is probably that real samples are off stoichiometry, and diffuse by clusters of defects or along boundaries. So diffusion in a real film may be many decades faster. The barrier wasn't checked apart from the other terms. In tests, a final mesh 1.6 times as dense moved 9 barriers by 0.01 eV on average (0.4% of their size, and 0.03 eV at most), and 21 vacancies' formation energies by 0.03 eV on average (1.4% of their size, and 0.13 eV at most). Cells of twice the size moved 14 barriers by 0.09 eV on average (3.0% of their size, and 0.39 eV at most), and 12 vacancies' formation energies by 0.07 eV on average (2.3% of their size, and 0.29 eV at most). VASP in our DFT code's place moved 7 barriers by 0.01 eV on average (0.3% of their size, and 0.02 eV at most), and 4 vacancies' formation energies by 0.01 eV on average (0.3% of their size, and 0.02 eV at most). The search can miss a lower path or form. Of 53 routes that a test searched again, twice as hard and with other potentials, 4 ended with a saddle or a resting form over 0.1 eV lower, and 2 with one that much higher, by up to 23% of the barrier. Binding energies are less sure in proportion. The denser mesh moved 7 of them by 0.03 eV on average (9% of their size, and 0.06 eV at most), and the larger cells moved 10 by 0.04 eV (10%, and 0.14 eV at most).", "doubts": ["Some of these results are doubtful; see the notes after them."], "host": {"name": "RuTi", "structure": "CsCl type", "space_group": "Pm-3m (221)", "r²SCAN lattice constants, Å": [3.066, 3.066, 3.066], "r²SCAN bulk modulus, GPa": 229, "supercell": "108 sites, at least 13.01 Å from their images", "formation energy, eV per atom": {"r²SCAN": -0.85, "PBEsol": -0.75, "RPBE": -0.74, "optB86b-vdW": -0.76}, "r²SCAN mean Bader charges, e": {"Ru": -1.45, "Ti": 1.45}, "r²SCAN chemical potentials, in eV from the pure elements'": {"Ru-rich": {"Ru": 0.0, "Ti": -1.7}, "Ti-rich": {"Ru": -1.7, "Ti": 0.0}}}, "values": {"migration barrier, eV": {"r²SCAN": 2.74, "PBEsol": 2.69, "RPBE": 2.52, "optB86b-vdW": 2.61}, "vacancy's formation energy, eV": {"against pure Ti": {"r²SCAN": 3.86, "PBEsol": 3.66, "RPBE": 3.38, "optB86b-vdW": 3.44}, "Ru-rich": {"r²SCAN": 2.16, "PBEsol": 2.15, "RPBE": 1.9, "optB86b-vdW": 1.91}, "Ti-rich": {"r²SCAN": 3.86, "PBEsol": 3.66, "RPBE": 3.38, "optB86b-vdW": 3.44}}, "activation energy with equilibrium vacancies, eV": {"Ru-rich": {"r²SCAN": 4.64, "PBEsol": 4.84, "RPBE": 4.27, "optB86b-vdW": 4.53}, "Ti-rich": {"r²SCAN": 6.34, "PBEsol": 6.35, "RPBE": 5.75, "optB86b-vdW": 6.06}}, "binding energy of the lowest pair, eV": {"r²SCAN": 0.25, "PBEsol": 0.01, "RPBE": 0.15, "optB86b-vdW": -0.01}, "activation energy at a fixed concentration of vacancies, eV": {"r²SCAN": 2.48, "PBEsol": 2.69, "RPBE": 2.37, "optB86b-vdW": 2.62}, "r²SCAN binding energy of a pair 5.31 Å apart, partly with the quicker settings, eV": -0.34, "the path's highest hop that moves the guest": {"in which": "the guest moves 2.39 Å", "its top over the lowest pair, eV": {"r²SCAN": 0.66, "PBEsol": 0.72, "RPBE": 0.67, "optB86b-vdW": 0.74}}, "directions": "That barrier is for travel in all three dimensions.", "agreement": "r²SCAN, PBEsol, RPBE and optB86b-vdW put the migration barrier from 2.52 to 2.74 eV, a spread of 8% of r²SCAN's value."}, "rates": {"about": "Each is log₁₀ of a rate in s⁻¹, as ν exp(−E/kT) with that functional's energy. ν is 5.7 THz, the frequency in a sine-shaped well of the limiting hop's r²SCAN height, length and mass. That leaves out the entropy and the number of equivalent hops, which can add two or more decades, and an error of 0.1 eV is 0.75 decades at 400 °C.", "one pair's passages over the highest saddle": {"100 °C": {"r²SCAN": -24.2, "PBEsol": -23.6, "RPBE": -21.3, "optB86b-vdW": -22.5}, "400 °C": {"r²SCAN": -7.7, "PBEsol": -7.4, "RPBE": -6.1, "optB86b-vdW": -6.8}, "800 °C": {"r²SCAN": -0.1, "PBEsol": 0.1, "RPBE": 0.9, "optB86b-vdW": 0.5}}}, "the lowest form, in r²SCAN": {"form": "The guest is on a site of Ti, 0.34 Å from its centre. Empty site: Ti (2.7 Å from the guest).", "guest's nearest atoms' distances, Å": {"Ru": [2.68, 2.68, 2.68, 2.68, 2.94, 2.94, 2.94, 2.94], "Ti": [3.11, 3.11, 3.12, 3.12, 3.36]}, "guest's Bader charge, e": 0.49, "guest's Bader volume, Å³": 12.9, "guest's moment, μB": 0.0, "relaxation volume, Å³": 4.2, "atoms around the guest (x y z from it, Å)": "Ru -1.68 -1.24 -1.68; Ru 1.68 -1.24 -1.68; Ru -1.68 -1.24 1.68; Ru 1.68 -1.24 1.68; Ru -1.58 1.91 -1.58; Ru 1.58 1.91 -1.58; Ru -1.58 1.91 1.58; Ru 1.58 1.91 1.58; Ti 0.00 0.33 -3.09; Ti 0.00 0.33 3.10; Ti -3.10 0.33 0.00; Ti 3.10 0.33 0.00; Ti 0.00 3.36 0.00"}, "the highest saddle, in r²SCAN": {"on a hop in which": "an atom of Ti moves 2.89 Å", "that atom's nearest atoms' distances, Å": {"Ru": [2.35, 2.35, 2.39, 2.39]}, "guest's nearest atoms' distances, Å": {"Ru": [2.73, 2.73, 2.75, 2.75, 2.85, 2.85, 2.87, 2.87], "Ti": [3.08, 3.13, 3.13, 3.13, 3.22, 3.29]}, "guest's Bader charge, e": 0.48, "guest's Bader volume, Å³": 12.5, "guest's moment, μB": 0.0, "relaxation volume, Å³": 8.6, "atoms around the guest (x y z from it, Å)": "Ru -1.66 -1.42 -1.63; Ru 1.66 -1.42 -1.63; Ru 1.76 -1.31 1.65; Ru -1.76 -1.31 1.65; Ru 1.59 1.76 -1.58; Ru -1.59 1.76 -1.58; Ru 1.59 1.76 1.61; Ru -1.59 1.76 1.61; Ti 0.00 0.16 -3.08; Ti 0.00 0.09 3.12; Ti 3.12 0.18 0.00; Ti -3.12 0.18 0.00; Ti 0.00 3.22 0.02; Ti 0.00 -2.92 1.51"}, "path": {"about": "Energies here are r²SCAN's with the quicker settings, over form A, which is the lowest with the final ones. These hops can be repeated without end, and each round advances the guest by 2.17 Å along [0 1 -1] on average.", "forms": {"A": {"energy, eV": 0.0, "form": "The guest is on a site of Ti, 0.34 Å from its centre. Empty site: Ti (2.7 Å from the guest)."}, "B": {"energy, eV": 0.45, "form": "The guest is on a site of Ti, 0.02 Å from its centre. Empty site: Ti (4.3 Å from the guest)."}}, "hops": [{"from": "A", "to": "B", "in which": "an atom of Ti moves 2.89 Å", "top, eV": 2.72}, {"from": "B", "to": "A", "in which": "an atom of Ti moves 2.89 Å", "top, eV": 2.72}, {"from": "A", "to": "A", "in which": "the guest moves 2.39 Å", "top, eV": 0.65}]}, "notes_on_the_results": {"doubts": ["In r²SCAN the guest and a vacancy on the Ti sites still repel by 0.34 eV when 5.31 Å apart. If that comes from the cell's size, that site's solution, binding and activation energies are off by up to as much.", "A host atom's hop limits the path, and atoms can take wrong sites well under its top. Cycles with two host atoms on wrong sites weren't tried, so the barrier is an upper bound."]}, "run_times": ["r²SCAN relaxation of the perfect supercell, in our DFT code (108 atoms): 68 s on 16 vCPUs (AMD EPYC).", "r²SCAN single points at the full cutoff, on the fine mesh with a search for lower electronic states, and on the coarse mesh, in our DFT code, 2 runs (107 to 108 atoms): 961 to 984 s each on 16 vCPUs (AMD EPYC).", "single points in PBEsol, RPBE, optB86b-vdW, in our DFT code, 2 runs (107 to 108 atoms): 192 to 217 s each on 8 vCPUs (AMD EPYC).", "relaxations of a reference crystal or molecule in each functional, in our DFT code, 8 runs (2 atoms): 6 to 15 s each on 8 vCPUs (AMD EPYC).", "a search for forms and paths with the learned potential PET-OMat-S 1.0, which only proposes structures (107 atoms): 275 s on 8 vCPUs (Intel Xeon).", "a stretch of the search for the lowest path, which is many r²SCAN relaxations and elastic bands, in our DFT code (107 atoms): 59 s on one H100.", "r²SCAN single points at the full cutoff, on the fine mesh with a search for lower electronic states, and on the coarse mesh, in our DFT code, 4 runs (107 to 108 atoms): 38 to 51 s each on one H100.", "single points in PBEsol, RPBE, optB86b-vdW, in our DFT code, 2 runs (107 to 108 atoms): 13 to 23 s each on one H100.", "a search for single sites' forms with the learned potential PET-OMat-S 1.0, which only proposes structures, 2 runs (107 to 108 atoms): 36 to 243 s each on 4 vCPUs (AMD EPYC, Intel Xeon).", "r²SCAN relaxations of one site, in our DFT code, 2 runs (107 to 108 atoms): 103 to 157 s each on 8 vCPUs (AMD EPYC, AMD EPYC 9755)."]}